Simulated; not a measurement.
{"formula": "Nb12Al3Sb", "space_group": "Pmmm", "property": "relaxed structure and formation energy", "method": {"name": "r²SCAN", "program": "dft", "known_error": "On alloys and other crystals with few anions or none in our tests, it missed measured formation enthalpies by 0.05 eV per atom and volumes by 1.5% on average. Its competing phases and elements may have used any of our builds. Put on one zero, their energies agreed within 0.13 meV per atom in nine of ten, but about one magnetic run in fifty ended in another state."}, "notes": ["A learned potential took the relaxation's first steps, and DFT finished it. No distortion of lower symmetry was looked for, except any that an order of spins or orbitals brings, so the crystal may be unstable against one.", "The values with spin–orbit coupling rest on a further run, with no atom moved. All the others leave it out.", "The hull is built from a list of measured and predicted phases of these elements, in the same method. Most of those were relaxed by a learned potential and then loosely by DFT, which in a few left the potential's cell as it was.", "In our tests the cohesive energies of 22 transition metals missed by 0.4 eV per atom on average, and a compound carries its elements' errors in proportion.", "The states at the Fermi level are averaged over about 0.1 eV.", "A label such as Nb1 counts that element's sites, in the structure's order.", "The formation energy is relative to bcc Nb, fcc Al and rhombohedral Sb.", "Our list of phases has no other structure of this formula, so none was compared."], "structure": {"cell": {"a": 5.225, "b": 5.22, "c": 10.382}, "sites": [["Nb", "2i", 0.2602, 0, 0], ["Nb", "2j", 0.2407, 0, 0.5], ["Nb", "2r", 0, 0.5, 0.1213], ["Nb", "2r", 0, 0.5, 0.3696], ["Nb", "4v", 0.5, 0.2428, 0.2435], ["Al", "1f", 0.5, 0.5, 0], ["Al", "2q", 0, 0, 0.2511], ["Sb", "1h", 0.5, 0.5, 0.5]], "relaxed_in": "r²SCAN", "before_relaxation": {"source": "a calculated one from the Alexandria database", "space_group": "Pmmm", "cell": {"a": 5.247, "b": 5.248, "c": 10.432}, "sites": [["Nb", "2i", 0.2572, 0, 0], ["Nb", "2j", 0.2435, 0, 0.5], ["Nb", "2r", 0, 0.5, 0.1226], ["Nb", "2r", 0, 0.5, 0.3709], ["Nb", "4v", 0.5, 0.2456, 0.244], ["Al", "1f", 0.5, 0.5, 0], ["Al", "2q", 0, 0, 0.2511], ["Sb", "1h", 0.5, 0.5, 0.5]]}}, "values": {"formation_energy_eV_per_atom": -0.255, "energy_above_hull_meV_per_atom": 32, "cohesive_energy_eV_per_atom": 5.91, "band_gap_eV": 0.0, "states_at_fermi_level_per_eV_per_atom": 1.29, "unenhanced_sommerfeld_coefficient_mJ_per_K2_per_mol_of_atoms": 3.04, "density_g_per_cm3": 7.73, "volume_Å3_per_atom": 17.7, "magnetic_order": "none", "formation_energy_with_spin_orbit_eV_per_atom": -0.256, "band_gap_with_spin_orbit_eV": 0.0, "states_at_fermi_level_with_spin_orbit_per_eV_per_atom": 1.29, "dimensions_of_bonding": 3, "is_polar": false, "nearest_neighbours_Å": {"Nb–Nb": 2.51, "Nb–Al": 2.86, "Nb–Sb": 2.94}, "neighbours": {"Nb1": "10 Nb (2 at 2.51 to 2.72 and 8 at 3.09 to 3.20 Å) and 4 Al (2 at 2.90 and 2 at 2.94 Å)", "Nb2 and Nb4": "10 Nb (2 at 2.52 to 2.71 and 8 at 3.20 to 3.25 Å), 2 Al at 2.87 to 2.89 Å and 2 Sb at 2.94 Å", "Nb3": "10 Nb (1 at 2.52, 1 at 2.58 and 8 at 3.20 Å, the nearest two 180° apart) and 4 Al (2 at 2.90 and 2 at 2.94 Å)", "Nb5": "10 Nb (2 at 2.53 to 2.68 and 8 at 3.09 to 3.25 Å), 3 Al (1 at 2.86 and 2 at 2.90 Å) and 1 Sb at 2.98 Å", "Al1 and Al2": "12 Nb at 2.86 to 2.94 Å [icosahedron]", "Sb": "12 Nb (8 at 2.94 and 4 at 2.98 Å) [icosahedron]"}, "lowest_mixture_of_other_formulas": [{"formula": "Nb2Al", "space_group": "P4_2/mnm", "share_of_atoms": 0.562, "formation_energy_eV_per_atom": -0.349, "structure_is_from": "the Materials Project"}, {"formula": "Nb3Sb", "space_group": "Pm-3n", "share_of_atoms": 0.25, "formation_energy_eV_per_atom": -0.364, "structure_is_from": "the Materials Project"}, {"formula": "Nb", "share_of_atoms": 0.188}], "energy_above_that_mixture_meV_per_atom": 32}, "notes_on_the_results": {"notes": ["No lower state came from starting with parallel or opposed spins."]}, "run_times": {"relaxation_and_ground_state": ["The learned potential PET-MAD, first guess at the structure, which DFT may not use (16 atoms): 13 s on 4 vCPUs (AMD EPYC).", "r²SCAN single point, 2 runs (16 atoms): 13 s (144 k-points, light settings) and 26 s (36 k-points, spin-polarised) on 4 vCPUs.", "r²SCAN single point, 13 runs (16 atoms): from 6 s (294 k-points) to 28 s (144 k-points, spin-polarised, light settings) on 16 vCPUs, summing to 3.1 min.", "r²SCAN relaxation (16 atoms, 144 k-points, 8 steps): 16 s on 16 vCPUs (AMD EPYC).", "r²SCAN single point with band energies (16 atoms, 180 k-points, bands at 170 k-points): 13 s on 16 vCPUs (AMD EPYC).", "r²SCAN single point with density of states (16 atoms, 64 k-points, 512-point k-mesh for the density of states): 11 s on 16 vCPUs (AMD EPYC).", "r²SCAN+SOC single point with density of states (16 atoms, 64 k-points, 512-point k-mesh for the density of states): 36 s on 16 vCPUs (AMD EPYC).", "Together these used 73 vCPU-minutes."]}}